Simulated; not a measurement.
{"formula": "CsErZnSe3", "space_group": "Cmcm", "property": "the gap and the moments in a hybrid functional", "method": {"name": "a hybrid functional, starting from the crystal as relaxed in r²SCAN+rVV10", "program": "dft", "settings": {"hybrid": "B3LYP"}, "run_in": "B3LYP", "as_run": ["The DFT code calculated the crystal as relaxed in r²SCAN+rVV10, with no atom moved, in B3LYP, which has 20% exact exchange at every range, with parameters fitted to molecules."], "in_general": "Bands and any moments are made self-consistent in the hybrid from the ground state's magnetic order, with atoms held and without spin–orbit coupling. The less a crystal screens, the more exact exchange it needs. In our tests against 125 nonmagnetic solids' measured gaps, HSE06 was mostly nearer where PBE0 gave under 5 eV, which averaged 0.5 too wide. PBE0 was nearer above. Beyond 6.5 eV both fell short. The DFT code gives the levels and the moments, and our own scripts find the band edges among them.", "caveats": ["The 4f electrons of Er are held in the core, so these bands lack their levels, some of which may really lie inside a gap.", "Our PAW files hold the 4f electrons of Er in the core, as those of a trivalent ion, so its 4f moments and levels are left out unless a method treats that shell by name."]}, "notes": ["The DFT code calculated the crystal as relaxed in r²SCAN+rVV10, with no atom moved, in B3LYP, which has 20% exact exchange at every range, with parameters fitted to molecules.", "The 4f electrons of Er are held in the core, so these bands lack their levels, some of which may really lie inside a gap."], "values": {"band_gap_by_B3LYP_in_eV": 3.48}, "structure": {"cell": {"a": 4.092, "b": 15.799, "c": 10.8}, "sites": [["Cs", "4c", 0, 0.2587, 0.25], ["Er", "4a", 0, 0, 0], ["Zn", "4c", 0, 0.5407, 0.25], ["Se", "4c", 0, 0.946, 0.25], ["Se", "8f", 0, 0.3817, 0.5564]], "relaxed_in": "r²SCAN+rVV10", "starting_structure": "a measured one from the Crystallography Open Database"}, "notes_on_the_results": {"notes": ["Band gap (B3LYP): 3.48 eV, indirect, from Γ to the zone-boundary point k = (0, 1, 0). The least direct gap is 3.50 eV, at Γ. r²SCAN+rVV10's own gap is 2.57 eV, and its least direct gap is 2.63 eV. Here k is in the reciprocal axes of the conventional cell."]}, "run_times": {"this_calculation": ["B3LYP single point with band energies (12 atoms, 48 k-points, bands at 1 k-point): 3.1 min on 16 vCPUs (AMD EPYC)."]}}